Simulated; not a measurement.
{"formula": "CaBi2O4", "space_group": "C2/m", "property": "point defect", "of": {"defect": "Bi vacancy"}, "method": {"name": "HSE06 supercell at one k-point, with the atoms held where r²SCAN left them after a search in PBEsol, and corrected for its size", "program": "VASP 6.6.1, with our DFT code for the band gap and the permittivities, and pydefect 0.10.1 for the correction"}, "notes": ["Charges from +1 to −3 were calculated, in a supercell of 56 atoms whose images lie 9.7 Å apart. There, at one mean-value k-point, away from Γ, VASP relaxed 33 defect structures with PBEsol, and then, with r²SCAN, the best at each charge that the defect held. A relaxation stops, often at its first step in the second functional, once it is predicted to gain under 4 meV more in the first or 8 meV in the second, and that gain is counted. One that runs out of steps may have up to 50 meV left. The size correction (after Kumagai and Oba) uses a static permittivity of 7 to 43 by axis.", "At a charge of −1 or above, the vacancy's holes can bond the anions around it in many ways. So further starting structures brought those anions together, or moved one towards the empty site. The most promising new structures, if any, were also relaxed in r²SCAN, and count where it finds them clearly lower. A still lower one isn't ruled out.", "Only the nearest neighbours are listed, so longer bonds may be left out.", "In such a compound of Bi, HSE06's gap may be too wide as well as too narrow, and the levels' depths err with it."], "caution": "Some of these results are doubtful; see the notes after them.", "values": {"host_band_gap_eV": 2.91, "stable_charges": null, "transition_levels": [{"charges": "+1/0", "above_valence_band_eV": null, "below_conduction_band_eV": null}, {"charges": "0/-1", "above_valence_band_eV": null, "below_conduction_band_eV": null}, {"charges": "-1/-3", "above_valence_band_eV": null, "below_conduction_band_eV": null}]}, "structure": {"cell": {"a": 11.241, "b": 3.519, "c": 6.653, "beta": 112.82}, "sites": [["Ca", "2a", 0, 0, 0], ["Bi", "4i", 0.2131, 0, 0.7294], ["O", "4i", 0.1831, 0, 0.3236], ["O", "4i", 0.368, 0, 0.0434]], "relaxed_in": "r²SCAN", "starting_structure": "a calculated one from the Alexandria database"}, "ground_state": {"method": "r²SCAN", "program": "our DFT code", "energy_above_hull_meV_per_atom": 27, "magnetic_order": "none"}, "notes_on_the_results": {"notes": ["VASP then ran HSE06 on four of the defect's structures and on the perfect cell, with the atoms held. Those are the states that were stable in r²SCAN or might become so, and the hybrid hasn't tested any other charge. The valence-band top is the perfect cell's highest level, moved by r²SCAN's step from its k-point to the true top, and the gap of 2.9 eV is HSE06's by our DFT code. These values leave out spin–orbit coupling, which narrows the ground state's gap by 0.07 eV.", "As the Fermi level rises through the gap, the defect's charge seems to go from +1 to 0, then −1, then −3. (+1/0) isn't settled, and came out 0.68 eV above the valence-band top and 2.23 eV below the conduction-band bottom. (0/−1) isn't settled, and came out 1.22 eV above the valence-band top and 1.69 eV below the conduction-band bottom. (−1/−3) isn't settled: at a charge of −2, the search for a trapped hole found only one that has at most a quarter of its orbital on any one atom, and whose depth this method can't give. Such a carrier can still be a small polaron that one atom shares with its neighbours. By r²SCAN or r²SCAN+rVV10, with the self-interaction taken out, most that we examined had over two thirds of their orbital on seven atoms. Whatever that state's energy, the charges −1 and −3 cross 1.26 eV above the valence-band top and 1.65 eV below the conduction-band bottom. The charge of −1 may not be stable at all, since the state at a charge of −2 may lie lower.", "Counting from the valence-band top, the study from r²SCAN's energies, in the same gap, has (+1/0) at 0.76 eV; (0/−1) at 0.99 eV; (−1/−3) unsettled at 1.28 eV. Not all of that study's levels are settled.", "At a charge of −3, its 4 nearest O (at first 2.14 to 2.59 Å away) move by up to 0.6 Å outwards and 0.1 Å inwards. At a charge of −1, one O atom nearby moves 1.1 Å away from the site, and then has 2 Bi at 2.11 to 2.56 Å and 1 Ca at 2.43 Å, while one other O atom moves 0.6 Å. At a charge of 0, with one unpaired electron and 66% of the atoms' spin on two O, one O atom nearby moves 3.2 Å, into the empty site, and then has 1 O at 1.43 Å, while one other O atom moves 1.7 Å away from the site. At a charge of +1, one O atom nearby moves 3.2 Å, into the empty site, and then has 1 O at 1.43 Å, while one other O atom moves 1.7 Å away from the site.", "At a charge of 0, HSE06 leaves a force of 1.5 eV/Å, net of any in the perfect cell, on an atom, so that state might gain up to some tenths of an eV by relaxing.", "The remaining notes are on the crystal's structure and ground state.", "The crystal lies 27 meV per atom above another structure of this formula, one from the Materials Project in space group C2/c.", "Without spin–orbit coupling, a wide gap in r²SCAN of an oxide of Bi is typically within about 10% of the measured edge of absorption."], "on_the_method": {"known_error": "This sort of defect wasn't checked systematically, but donors' levels deeper than 0.1 eV were 0.3 eV from measured ones on average, and anion vacancies' 0.5 eV."}}, "run_times": {"this_property": ["Our DFT code, r²SCAN single point (7 atoms, 80 k-points): 6 s on 4 vCPUs (AMD EPYC).", "Our DFT code, HSE06 single point with band energies (7 atoms, 80 k-points, bands at 2 k-points): 36 s on 16 vCPUs (AMD EPYC).", "Our DFT code, r²SCAN single point with band energies (7 atoms, 225 k-points, bands at 4 k-points): 9 s on 4 vCPUs (AMD EPYC).", "Our DFT code, r²SCAN DFPT Γ-point phonons, permittivity and Born charges with their ground state (7 atoms, 120 k-points, further k-points of its own for the field's response): 20 s on 16 vCPUs (AMD EPYC).", "pydefect, finite-size charge corrections, 45 runs: 2 to 6 s each on 4 vCPUs (AMD EPYC), summing to 1.9 min.", "Its runs, timed or not, include those on the perfect crystal, and the semilocal search for the defect's structures."]}}